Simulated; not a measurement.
{"formula": "KBiIF3", "space_group": "C2/m", "property": "refractive index and optical absorption", "method": {"name": "r²SCAN with spin–orbit coupling, by independent particles, with the shift that would give HSE06's gap without the coupling, and without excitons, local fields or phonons", "program": "dft", "known_error": "In our tests it missed 15 measured gaps of compounds of Tl, Pb or Bi by 0.4 eV on average, mostly too low, and eight refractive indices were 4% too high."}, "notes": ["Each transition is smeared by 0.1 eV, which limits how well an onset is placed.", "The remaining notes are on the crystal's structure and ground state.", "Without spin–orbit coupling, the gap in r²SCAN of a compound of Pb, Bi or Po can be far wider than the real one, as it is in PbTe and Bi₂Te₃.", "With spin–orbit coupling a gap in r²SCAN is usually too narrow, so it needn't be nearer the real one than the gap without."], "structure": {"cell": {"a": 14.878, "b": 4.213, "c": 9.54, "beta": 114.3}, "sites": [["K", "4i", 0.1672, 0, 0.1127], ["Bi", "4i", 0.4822, 0, 0.2778], ["I", "4i", 0.1486, 0, 0.5723], ["F", "4i", 0.0263, 0, 0.8173], ["F", "4i", 0.3468, 0, 0.0814], ["F", "4i", 0.4201, 0, 0.8287]], "relaxed_in": "r²SCAN", "starting_structure": "a calculated one from the Alexandria database"}, "values": {"refractive_index_at_long_wavelengths": 1.98, "electronic_permittivity": 3.92, "refractive_index_at_589_nm": 2.09, "refractive_index_at_589_nm_by_polarisation": {"nearly perpendicular to the ab plane": 2.0, "at 3° from a": 2.09, "along b": 2.18}, "birefringence_at_long_wavelengths": 0.123, "birefringence_at_589_nm": 0.181, "abbe_number": 10, "onset_of_direct_absorption_at_1_per_μm_eV": 3.1, "onset_above_band_gap_eV": 0.12, "onset_of_direct_absorption_at_10_per_μm_eV": 3.35, "direct_absorption_at_589_nm_per_μm": 0, "efficiency_of_an_ideal_solar_cell_0.5_μm_thick_by_direct_absorption_percent": 3.2}, "ground_state": {"method": "r²SCAN", "program": "dft", "energy_above_hull_meV_per_atom": 23, "magnetic_order": "none"}, "notes_on_the_results": {"notes": ["Every transition is moved up by 0.47 eV, which without the coupling would make the least direct gap 4.02 eV, as in HSE06. The coupling narrows r²SCAN's least direct gap by 0.92 eV, to 2.63 eV, which the shift makes 3.10 eV. It narrows r²SCAN's band gap by 0.93 eV, and the same change turns the 3.92 eV in HSE06 into 2.98 eV.", "Some polarisation reaches 1 per μm at 3.10 eV, and at 3.25 eV all of them do, a spread of 0.14 eV. The first polarisation lies at 7° from a and the last nearly perpendicular to the ab plane, 89° apart.", "Up to 10 eV, the mean ε₂, smoothed by 0.1 eV, has 5 peaks, of which the lowest in energy and the most prominent are 4.5 at 3.9 eV, 3.8 at 5.5 eV, 4.3 at 6.3 eV and 3.5 at 8.8 eV.", "Sunlight (AM1.5G) offers 2.0 mA/cm² above the band gap of 2.98 eV, of which a film 500 nm thick on a mirror, with no reflection at its front, absorbs 1.3 by direct transitions. With only the radiative loss of a perfect absorber with that gap, a film's efficiency would be 3.2%.", "Without the coupling, by the same functional and shift, absorption would reach 1 per μm at 4.02 eV, which is 0.10 eV above its band gap of 3.92 eV; the spread between polarisations would be 0.55 eV; the index at 589 nm would be 2.00; the Abbe number would be 16.9; a film's efficiency would be 0.0%."]}, "run_times": {"this_property": ["r²SCAN single point, 2 runs (12 atoms): 12 s (36 k-points) and 22 s (144 k-points) on 4 vCPUs (Intel Xeon).", "HSE06 single point with band energies (12 atoms, 24 k-points, bands at 11 k-points): 21 s on 16 vCPUs (Intel Xeon).", "r²SCAN+SOC single point with band energies (12 atoms, 36 k-points, with a search for the band edges over many further k-points): 6 s on 16 vCPUs (AMD EPYC).", "r²SCAN+SOC single point with independent-particle optics (12 atoms, 48 k-points, 1,296-point k-mesh for the optics, 228 bands): 3.9 min on 16 vCPUs (AMD EPYC).", "r²SCAN single point with independent-particle optics (12 atoms, 48 k-points, 1,296-point k-mesh for the optics, 114 bands): 70 s on 16 vCPUs (Intel Xeon).", "r²SCAN single point with independent-particle optics (12 atoms, 60 k-points, 114 bands, k·p interpolation between the k-points): 65 s on 4 vCPUs (Intel Xeon).", "Together these used 95 vCPU-minutes."]}}